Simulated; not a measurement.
{"formula": "RbMgAlF6", "space_group": "Imma", "property": "refractive index and optical absorption", "method": {"name": "r²SCAN by independent particles, moved to HSE06's gap, without excitons, local fields, phonons or spin–orbit coupling", "program": "dft", "known_error": "In our tests on 54 crystals with direct gaps over 1.2 eV, it missed the refractive index measured below the gap by 3% on average, while Abbe numbers were about a quarter too high, and absorption near the edge was often only half the measured."}, "notes": ["The onsets rest on HSE06's gap, which is too narrow in such halides, and leave out excitons, which lower a real edge and so take back part of that error. In our tests on five, that gap lay from 1.5 eV under the measured edge of absorption to 0.3 above it.", "The remaining notes are on the crystal's structure and ground state.", "The gap of a halide in r²SCAN is typically 25 to 35% too narrow, by our tests."], "values": {"refractive_index_at_long_wavelengths": 1.38, "electronic_permittivity": 1.89, "refractive_index_at_589_nm": 1.38, "birefringence_at_long_wavelengths": 0.004, "birefringence_at_589_nm": 0.004, "abbe_number": 130, "onset_of_direct_absorption_at_1_per_μm_eV": 9.27, "onset_above_band_gap_eV": 0.36, "onset_of_direct_absorption_at_10_per_μm_eV": 10.28, "direct_absorption_at_589_nm_per_μm": 0, "efficiency_of_an_ideal_solar_cell_0.5_μm_thick_by_direct_absorption_percent": 0.0}, "structure": {"cell": {"a": 6.997, "b": 7.112, "c": 9.945}, "sites": [["Rb", "4e", 0, 0.25, 0.6277], ["Mg", "4a", 0, 0, 0], ["Al", "4c", 0.25, 0.25, 0.25], ["F", "4e", 0, 0.25, 0.302], ["F", "4e", 0, 0.25, 0.9192], ["F", "16j", 0.2061, 0.0709, 0.1276]], "relaxed_in": "r²SCAN", "starting_structure": "a calculated one from the Materials Project"}, "ground_state": {"method": "r²SCAN", "program": "dft", "energy_above_hull_meV_per_atom": 0, "magnetic_order": "none"}, "notes_on_the_results": {"notes": ["Every transition is moved up by 1.33 eV, which makes the least direct gap 9.10 eV, as in HSE06. The band gap in HSE06 is 8.90 eV, and without phonons nothing is absorbed between the two.", "The transition across r²SCAN's least direct gap, at Γ, is forbidden or nearly so: its Kane energy 2|p|²/m is under 0.01 eV. The first transition at that point whose mean Kane energy is 1 eV or more lies 0.18 eV higher.", "Some polarisation reaches 1 per μm at 9.16 eV, and at 9.39 eV all of them do, a spread of 0.23 eV. By axis, it is first reached at 9.16 eV along a, 9.39 eV along b and 9.28 eV along c.", "Up to 16 eV, the mean ε₂, smoothed by 0.1 eV, has a peak of 1.2 at 13.0 eV."]}, "run_times": {"this_property": ["HSE06 single point with band energies (18 atoms, 3×3×3 k-mesh, bands at 6 k-points): 15 s on 16 vCPUs (AMD EPYC).", "r²SCAN single point with independent-particle optics (18 atoms, 4×4×4 k-mesh, 129 bands, k·p interpolation between the k-points): 97 s on 4 vCPUs (Intel Xeon).", "r²SCAN single point with independent-particle optics (18 atoms, 4×4×4 k-mesh, 1 k-point for the optics, 44 empty bands): 15 s on 4 vCPUs (Intel Xeon).", "Together these used 11 vCPU-minutes."]}}